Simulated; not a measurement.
{"material": "amorphous SiO₂/largely crystalline HfO₂ with an oxide layer of 50% Ca and 50% Ta", "family": "dipole layers between amorphous silica and largely crystalline hafnia", "design": {"dopant": "Ta", "codopant": "Ca", "share": 50}, "added_cations_1e14_per_cm2": {"Ca": 3.63, "Ta": 3.63}, "method": "Learned potentials made this structure. NEP89 quenched the two films, and PET-MAD relaxed them, and then, with every mass set to 25 u, melted the middle of the stack at 5000 K, held it at 3200 K for 4.5 ps, cooled it to 1400 K in 9 ps and then to 100 K, and relaxed it. r²SCAN at 500 eV (PAW, Γ point, dipole correction) then relaxed it for up to 12 steps, towards 0.12 eV/Å. Atoms tagged 0 stayed where the potentials put them, and those tagged 2 moved as one body. The undoped stacks' and crystalline oxides' values were calculated beforehand in the DFT code, with the same PAW files. A threshold shift is the vacuum step of a blank, which is the same stack with a layer of HfO₂, less this stack's.", "check_against_measurements": "This method missed its check: for six elements, differences between mean shifts were 0.32 V off, where 0.25 was allowed and predicting no change gives 0.44. That supports a large change's direction, and not its size. The other quantities are unchecked. No measured shift was compared for Ca.", "limits": "There is no silicon channel, gate metal or fixed charge, and the layer was put at the interface by hand. The potentials have no explicit long-range electrostatics. PET-MAD's energies favour large dipoles more than r²SCAN's do, so it probably exaggerates differences between layers. The slab's free faces can set its gap. The melt's height is fixed by an assumed volume for each oxide, which the added thickness mostly repeats.", "note": "This is one small glass. Its step scatters from glass to glass by 0.6 to 1.2 V, depending on the layer, so only the mean of many is a prediction. A state's shares are as the DFT code divides it among the atoms, and another division would give other shares.", "zero_of_the_shifts": "The blank only adds HfO₂ to HfO₂, which should shift nothing, yet its vacuum step lies 0.26 ± 0.05 V from that of the stack with no layer, for an unknown cause. So the zero of these shifts is unsure by about that much, and those from the blank were mostly more negative than the measured ones.", "threshold_shift_of_all_cells_V": {"mean": -0.554, "standard_error": 0.076, "cells": 128, "mean_from_the_stack_with_no_layer": -0.289}, "r2SCAN": {"vacuum_step_hafnia_less_silica_eV": -0.718, "slab_gap_eV": 3.587, "highest_filled_state_shares": {"O": 0.95, "Si": 0.0, "Hf": 0.05, "Ta": 0.0, "Ca": 0.0}, "lowest_empty_state_shares": {"O": 0.35, "Si": 0.01, "Hf": 0.05, "Ta": 0.59, "Ca": 0.01}, "threshold_shift_V": -0.783, "largest_force_left_eV_per_angstrom": 0.118, "dopants": {"Ca": {"effective_coordination_number": 4.41, "oxygen_bond_angstrom": 2.341, "share_of_its_oxygens_on_Si": 0.5, "share_of_its_oxygens_on_Hf": 0.44}, "Ta": {"effective_coordination_number": 4.7, "oxygen_bond_angstrom": 1.917, "share_of_its_oxygens_on_Si": 0.28, "share_of_its_oxygens_on_Hf": 0.56}}, "Si_O_Si_bridges": 43, "oxygens_on_one_Si": 10, "O_O_bonds": 0}, "structure_from_the_learned_potentials": {"cell_angstrom": [10.5, 10.5, 29.0], "elements": "O Si O O O O Si O O O Si O O O Si O O Si O Si O Si O O O Si O Si Si O Si Si O O O O Si O O O O O Si O O O O O Si Si Si Si O O O O O O O O Si O O Si Si Si O O Si O Si O O Hf O Hf Hf Hf Hf O Hf O Hf Hf O O Hf O Hf O Hf O Hf O O Hf O O O Hf O Hf O O O O O O O O O O Hf O O O O O O O O O O O Hf Hf Hf O Hf O O Hf O O O O Hf O Hf O Hf O O O O O O Ta O O O Ta O Ca O Ta O Ca O Ca Ca O O O Ta O", "tags": "0101000010011010010001010111010000100011110111101101010110111110100100111122112212211212121122221111122122211221212221111222122111121211122221211111111111111111111111", "positions_angstrom": [[2.121, 7.28, 5.112], [6.38, 9.323, 9.725], [10.264, 1.556, 7.847], [4.976, 4.325, 15.611], [2.691, 8.242, 7.601], [8.355, 8.876, 6.666], [4.831, 10.38, 5.996], [0.05, 10.174, 5.886], [5.749, 1.564, 12.206], [6.27, 8.581, 8.234], [0.687, 0.964, 6.623], [1.837, 9.257, 11.185], [1.465, 2.676, 9.782], [10.127, 7.461, 5.483], [1.234, 7.759, 11.107], [0.096, 8.623, 7.899], [5.405, 4.219, 6.262], [5.17, 4.799, 9.923], [1.073, 3.748, 7.452], [0.381, 2.865, 8.606], [3.674, 9.359, 5.417], [9.052, 3.386, 10.811], [3.021, 3.514, 5.589], [7.935, 9.125, 10.402], [0.8, 4.905, 5.128], [7.441, 5.59, 11.953], [10.113, 6.698, 14.32], [4.97, 0.561, 13.351], [0.868, 6.426, 5.696], [5.553, 3.184, 10.023], [1.425, 3.586, 5.876], [3.498, 0.993, 8.218], [4.831, 1.484, 5.521], [4.603, 10.494, 7.588], [6.298, 0.526, 9.767], [6.742, 6.724, 6.504], [9.913, 8.779, 6.436], [4.023, 2.496, 7.82], [3.314, 0.599, 9.802], [2.054, 3.98, 12.044], [9.039, 9.322, 12.93], [8.699, 4.894, 11.224], [6.857, 8.356, 6.748], [3.643, 5.093, 10.379], [1.962, 6.664, 12.028], [9.561, 3.512, 9.292], [6.183, 5.536, 10.954], [1.055, 6.288, 7.314], [2.918, 5.337, 11.821], [0.558, 5.578, 15.138], [1.317, 7.613, 8.204], [8.678, 8.368, 11.608], [0.813, 2.128, 5.473], [10.134, 7.777, 11.274], [2.126, 0.716, 7.366], [6.1, 9.938, 13.706], [1.896, 1.299, 11.91], [6.137, 9.443, 5.752], [7.835, 2.311, 11.028], [1.514, 7.13, 9.676], [2.766, 0.089, 11.262], [10.228, 2.774, 11.757], [4.113, 5.676, 12.833], [5.452, 5.758, 6.875], [6.269, 1.873, 10.677], [3.242, 7.932, 6.084], [4.287, 6.706, 6.268], [5.327, 8.655, 10.671], [4.372, 2.923, 6.277], [5.309, 5.519, 8.482], [1.322, 2.707, 11.406], [7.723, 7.182, 12.204], [6.031, 7.187, 18.169], [7.825, 6.046, 18.482], [2.545, 3.451, 21.867], [4.296, 4.865, 22.353], [3.89, 5.886, 14.84], [9.455, 3.307, 19.702], [4.295, 10.112, 22.366], [6.05, 5.977, 22.073], [6.017, 8.591, 19.696], [9.544, 3.447, 21.871], [0.795, 4.863, 22.353], [2.606, 8.641, 19.83], [2.368, 9.61, 17.662], [2.545, 0.725, 22.07], [9.544, 8.637, 19.726], [4.294, 8.738, 23.838], [1.069, 0.696, 18.29], [7.791, 3.49, 23.826], [6.174, 3.34, 19.732], [3.91, 6.762, 16.695], [9.546, 2.196, 23.455], [2.545, 8.699, 21.883], [4.292, 3.493, 23.824], [0.796, 10.111, 22.366], [7.842, 2.11, 20.138], [0.715, 7.418, 20.135], [2.854, 1.829, 18.478], [0.681, 6.034, 18.664], [6.404, 9.739, 18.024], [7.797, 4.863, 22.356], [0.795, 6.297, 23.884], [7.734, 9.928, 20.257], [4.296, 1.054, 23.883], [6.042, 3.453, 21.869], [6.043, 8.7, 21.883], [0.741, 4.621, 20.23], [6.027, 4.73, 18.293], [0.796, 1.053, 23.885], [0.798, 3.492, 23.824], [9.251, 1.169, 14.877], [2.546, 7.444, 23.462], [7.631, 3.237, 15.555], [7.801, 6.297, 23.887], [9.545, 0.72, 22.075], [6.048, 0.725, 22.073], [4.288, 7.244, 20.009], [7.793, 4.678, 20.166], [8.805, 2.255, 17.805], [1.009, 9.955, 20.133], [9.547, 5.975, 22.069], [9.544, 8.696, 21.882], [4.295, 6.298, 23.882], [4.317, 5.917, 18.54], [7.794, 10.11, 22.368], [6.046, 2.201, 23.454], [5.79, 6.655, 14.605], [2.394, 3.328, 19.692], [0.649, 1.801, 16.694], [5.957, 1.916, 18.376], [2.546, 2.202, 23.452], [4.279, 9.783, 20.212], [2.544, 5.977, 22.068], [9.598, 10.245, 18.396], [2.492, 4.753, 18.302], [7.662, 0.694, 18.638], [7.796, 1.052, 23.888], [9.547, 7.443, 23.462], [0.796, 8.738, 23.838], [6.047, 7.446, 23.464], [4.28, 4.256, 20.144], [7.791, 8.737, 23.84], [7.788, 7.457, 19.969], [3.152, 8.003, 14.822], [0.724, 9.027, 15.558], [9.548, 7.278, 18.215], [9.517, 2.55, 16.038], [7.257, 4.806, 13.334], [8.327, 8.68, 15.698], [1.993, 5.251, 14.535], [9.707, 8.517, 14.629], [10.217, 4.233, 15.364], [4.429, 2.158, 16.667], [9.56, 4.747, 18.277], [2.253, 8.054, 16.47], [7.7, 5.946, 16.395], [5.122, 8.027, 12.705], [2.361, 7.274, 18.34], [7.903, 0.872, 13.23], [6.172, 8.305, 16.169], [3.866, 10.26, 12.406], [0.952, 6.48, 16.485], [0.604, 2.148, 19.648], [6.785, 4.882, 15.205], [4.466, 1.339, 14.622]]}, "structure_after_r2SCAN": {"cell_angstrom": [10.5, 10.5, 29.0], "elements": "O Si O O O O Si O O O Si O O O Si O O Si O Si O Si O O O Si O Si Si O Si Si O O O O Si O O O O O Si O O O O O Si Si Si Si O O O O O O O O Si O O Si Si Si O O Si O Si O O Hf O Hf Hf Hf Hf O Hf O Hf Hf O O Hf O Hf O Hf O Hf O O Hf O O O Hf O Hf O O O O O O O O O O Hf O O O O O O O O O O O Hf Hf Hf O Hf O O Hf O O O O Hf O Hf O Hf O O O O O O Ta O O O Ta O Ca O Ta O Ca O Ca Ca O O O Ta O", "tags": "0101000010011010010001010111010000100011110111101101010110111110100100111122112212211212121122221111122122211221212221111222122111121211122221211111111111111111111111", "positions_angstrom": [[2.121, 7.28, 5.112], [6.364, 9.38, 9.708], [10.264, 1.556, 7.847], [4.878, 4.467, 15.615], [2.691, 8.242, 7.601], [8.355, 8.876, 6.666], [4.831, 10.38, 5.996], [0.05, 10.174, 5.886], [5.705, 1.629, 12.189], [6.27, 8.581, 8.234], [0.687, 0.964, 6.623], [1.838, 9.283, 11.17], [1.452, 2.7, 9.789], [10.127, 7.461, 5.483], [1.204, 7.8, 11.1], [0.096, 8.623, 7.899], [5.405, 4.219, 6.262], [5.142, 4.846, 9.94], [1.073, 3.748, 7.452], [0.381, 2.865, 8.606], [3.674, 9.359, 5.417], [9.032, 3.44, 10.798], [3.021, 3.514, 5.589], [7.918, 9.2, 10.364], [0.8, 4.905, 5.128], [7.423, 5.669, 11.949], [10.038, 6.861, 14.327], [4.922, 0.65, 13.356], [0.868, 6.426, 5.696], [5.512, 3.234, 10.021], [1.425, 3.586, 5.876], [3.498, 0.993, 8.218], [4.831, 1.484, 5.521], [4.603, 10.494, 7.588], [6.276, 0.589, 9.742], [6.742, 6.724, 6.504], [9.913, 8.779, 6.436], [4.023, 2.496, 7.82], [3.3, 0.63, 9.802], [2.057, 4.002, 12.052], [8.98, 9.451, 12.887], [8.672, 4.945, 11.222], [6.857, 8.356, 6.748], [3.621, 5.155, 10.398], [1.883, 6.682, 12.023], [9.558, 3.534, 9.28], [6.163, 5.59, 10.954], [1.055, 6.288, 7.314], [2.884, 5.388, 11.841], [0.476, 5.741, 15.145], [1.317, 7.613, 8.204], [8.654, 8.466, 11.587], [0.813, 2.128, 5.473], [10.108, 7.876, 11.25], [2.126, 0.716, 7.366], [6.058, 10.041, 13.714], [1.849, 1.321, 11.906], [6.137, 9.443, 5.752], [7.806, 2.376, 11.016], [1.496, 7.152, 9.679], [2.743, 0.126, 11.263], [10.205, 2.836, 11.752], [4.057, 5.774, 12.858], [5.452, 5.758, 6.875], [6.238, 1.928, 10.665], [3.242, 7.932, 6.084], [4.287, 6.706, 6.268], [5.299, 8.738, 10.655], [4.372, 2.923, 6.277], [5.309, 5.519, 8.482], [1.301, 2.744, 11.413], [7.707, 7.267, 12.167], [5.904, 7.365, 18.218], [7.708, 6.228, 18.515], [2.419, 3.653, 21.883], [4.169, 5.067, 22.369], [3.787, 6.035, 14.862], [9.336, 3.499, 19.723], [4.169, 10.314, 22.382], [5.923, 6.179, 22.089], [5.899, 8.792, 19.716], [9.418, 3.649, 21.887], [0.669, 5.064, 22.369], [2.498, 8.826, 19.851], [2.297, 9.802, 17.65], [2.419, 0.927, 22.086], [9.429, 8.821, 19.74], [4.168, 8.94, 23.854], [0.977, 0.872, 18.324], [7.665, 3.692, 23.842], [6.051, 3.52, 19.746], [3.794, 6.898, 16.726], [9.42, 2.398, 23.471], [2.418, 8.901, 21.899], [4.166, 3.695, 23.84], [0.67, 10.312, 22.382], [7.728, 2.302, 20.142], [0.598, 7.606, 20.149], [2.743, 2.016, 18.516], [0.566, 6.219, 18.678], [6.313, 9.912, 18.023], [7.671, 5.065, 22.372], [0.669, 6.499, 23.9], [7.604, 10.124, 20.266], [4.17, 1.256, 23.899], [5.916, 3.654, 21.885], [5.917, 8.902, 21.899], [0.615, 4.814, 20.245], [5.911, 4.9, 18.304], [0.67, 1.255, 23.901], [0.672, 3.693, 23.84], [9.189, 1.34, 14.862], [2.419, 7.646, 23.478], [7.542, 3.397, 15.571], [7.675, 6.498, 23.902], [9.419, 0.922, 22.091], [5.921, 0.927, 22.088], [4.159, 7.431, 20.037], [7.666, 4.867, 20.177], [8.704, 2.428, 17.805], [0.902, 10.15, 20.141], [9.42, 6.177, 22.084], [9.417, 8.898, 21.898], [4.169, 6.5, 23.898], [4.204, 6.088, 18.583], [7.668, 10.312, 22.384], [5.92, 2.403, 23.47], [5.689, 6.793, 14.608], [2.266, 3.52, 19.715], [0.559, 1.967, 16.71], [5.845, 2.102, 18.386], [2.42, 2.403, 23.468], [4.16, 9.984, 20.217], [2.418, 6.179, 22.084], [9.493, 10.426, 18.415], [2.366, 4.933, 18.319], [7.554, 0.881, 18.645], [7.67, 1.253, 23.904], [9.421, 7.645, 23.478], [0.669, 8.94, 23.854], [5.921, 7.648, 23.48], [4.158, 4.462, 20.154], [7.664, 8.939, 23.856], [7.674, 7.648, 19.987], [3.069, 8.135, 14.833], [0.644, 9.187, 15.585], [9.429, 7.464, 18.231], [9.438, 2.708, 16.051], [7.213, 4.942, 13.354], [8.263, 8.832, 15.677], [1.898, 5.39, 14.519], [9.646, 8.689, 14.62], [10.132, 4.4, 15.394], [4.316, 2.287, 16.677], [9.441, 4.926, 18.289], [2.165, 8.226, 16.487], [7.553, 6.128, 16.42], [5.103, 8.12, 12.702], [2.241, 7.465, 18.358], [7.84, 0.989, 13.237], [6.129, 8.419, 16.205], [3.837, 10.323, 12.414], [0.875, 6.633, 16.494], [0.481, 2.344, 19.645], [6.685, 5.031, 15.22], [4.404, 1.452, 14.604]]}, "run_times": ["melt and quench of 2 cells with the learned potential PET-MAD, 64 runs (166 atoms): 2,098 to 5,606 s each on 4 vCPUs (AMD EPYC, Intel Xeon).", "r²SCAN relaxation, 128 runs (166 atoms): 123 to 838 s each on 16 vCPUs (AMD EPYC, Intel Xeon).", "HSE06 single point, 4 runs (166 atoms): 647 to 908 s each on 16 vCPUs (AMD EPYC, Intel Xeon)."]}